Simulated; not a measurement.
{"formula": "Al3O3N", "space_group": "Pnma", "property": "relaxed structure and formation energy", "method": {"name": "r²SCAN", "program": "dft", "known_error": "On oxides and halides in our tests, it missed measured formation enthalpies by 0.07 eV per atom and volumes by 1% on average. Its competing phases and elements may have used any of our builds. Put on one zero, their energies agreed within 0.13 meV per atom in nine of ten, but about one magnetic run in fifty ended in another state."}, "notes": ["A learned potential took the relaxation's first steps, and DFT finished it. No distortion of lower symmetry was looked for, except any that an order of spins or orbitals brings, so the crystal may be unstable against one.", "The hull is built from a list of measured and predicted phases of these elements, in the same method. Most of those were relaxed by a learned potential and then loosely by DFT, which in a few left the potential's cell as it was.", "A label such as Al1 counts that element's sites, in the structure's order.", "The formation energy is relative to fcc Al, O₂ molecules and N₂ molecules.", "The relaxed crystal is itself among the listed phases, one from the Materials Project.", "The gap in r²SCAN is typically 20 to 30% too narrow, by our tests."], "structure": {"cell": {"a": 5.66, "b": 5.613, "c": 7.995}, "sites": [["Al", "4a", 0, 0, 0], ["Al", "4c", 0.007, 0.25, 0.3822], ["Al", "4c", 0.2499, 0.25, 0.7429], ["O", "4c", 0.2405, 0.25, 0.9876], ["O", "8d", 0.0017, 0.0134, 0.7539], ["N", "4c", 0.2729, 0.25, 0.5083]], "relaxed_in": "r²SCAN", "before_relaxation": {"source": "a calculated one from the Alexandria database", "space_group": "Pnma", "cell": {"a": 5.713, "b": 5.663, "c": 8.072}, "sites": [["Al", "4a", 0, 0, 0], ["Al", "4c", 0.008, 0.25, 0.3828], ["Al", "4c", 0.2499, 0.25, 0.7427], ["O", "4c", 0.2411, 0.25, 0.9874], ["O", "8d", 0.0017, 0.013, 0.7535], ["N", "4c", 0.274, 0.25, 0.5087]]}}, "values": {"formation_energy_eV_per_atom": -2.775, "energy_above_hull_meV_per_atom": 54, "cohesive_energy_eV_per_atom": 6.22, "band_gap_eV": 5.05, "gap_is_direct": true, "least_direct_gap_eV": 5.05, "density_g_per_cm3": 3.74, "volume_Å3_per_atom": 9.07, "magnetic_order": "none", "dimensions_of_bonding": 3, "is_polar": false, "nearest_neighbours_Å": {"Al–N": 1.81, "Al–O": 1.83}, "neighbours": {"Al1": "2 N at 1.90 Å and 4 O (2 at 1.96 and 2 at 1.97 Å) [AlN₂O₄ octahedron, angles 85 to 95°]", "Al2": "1 N at 1.81 Å and 3 O (1 at 1.83 and 2 at 1.84 Å) [AlNO₃ tetrahedron]", "Al3": "1 N at 1.88 Å and 5 O (2 at 1.93, 2 at 1.95 and 1 at 1.96 Å) [AlNO₅ octahedron, angles 86 to 96°]", "O1": "4 Al (1 at 1.83 and 3 at 1.96 Å)", "O2": "4 Al at 1.84 to 1.97 Å", "N": "4 Al (1 at 1.81, 1 at 1.88 and 2 at 1.90 Å)"}, "shortest_distances_of_other_pairs_Å": {"Al–Al": 2.78}, "lowest_mixture_of_other_formulas": [{"formula": "Al2O3", "space_group": "R-3c", "share_of_atoms": 0.714, "formation_energy_eV_per_atom": -3.308, "structure_is_from": "the Materials Project"}, {"formula": "AlN", "space_group": "P6_3mc", "share_of_atoms": 0.286, "formation_energy_eV_per_atom": -1.631, "structure_is_from": "the Materials Project"}], "energy_above_that_mixture_meV_per_atom": 54}, "measured": ["Measured on Al3NO3 (cubic, Fd-3m): density 3.78 g/cm³ (calculated from lattice parameter)."], "notes_on_the_results": {"notes": ["Through its 4 O and 2 N, Al1 shares edges with 6 Al, and corners with 6 Al (Al–N/O–Al 123 to 124°). Through its 3 O and 1 N, Al2 shares corners with 12 Al (Al–N/O–Al 120 to 124°). Through its 5 O and 1 N, Al3 shares edges with 6 Al, and corners with 6 Al (Al–N/O–Al 120 to 123°).", "Another structure of this formula, one from the Materials Project in space group R-3m, lies 3 meV per atom above the crystal, which counts as a tie, and has nearly the same volume.", "No moments survive from a start with parallel spins.", "The band gap is direct, at Γ."]}, "run_times": {"relaxation_and_ground_state": ["The learned potential PET-MAD, first guess at the structure, which DFT may not use (28 atoms): 15 s on 4 vCPUs (AMD EPYC).", "r²SCAN single point (28 atoms, 36 k-points, spin-polarised): 16 s on 4 vCPUs (AMD EPYC).", "r²SCAN single point (28 atoms, 150 k-points): 7 s on 16 vCPUs (AMD EPYC).", "r²SCAN relaxation (28 atoms, 36 k-points, 5 steps): 6 s on 16 vCPUs (AMD EPYC).", "r²SCAN single point with band energies (28 atoms, 36 k-points, bands at 70 k-points): 7 s on 16 vCPUs (AMD EPYC).", "r²SCAN single point with band energies (28 atoms, 36 k-points, bands at 4 k-points): 6 s on 4 vCPUs (AMD EPYC).", "Together these used 7.8 vCPU-minutes."]}}